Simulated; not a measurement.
{"material": "amorphous Al₀.₉P₀.₁O₁.₆ on 4H-SiC", "family": "amorphous insulators on GaN and silicon carbide", "design": {"channel": "4H-SiC", "host": "Al", "guest": "P", "share": 0.1, "nitrogen": 0}, "what": "one periodic stack of amorphous Al₀.₉P₀.₁O₁.₆ and 4H-SiC(0001), with two interfaces", "formula": "Al40C120H24O82P4Si120", "method": "Quenched from the melt with the learned potential PET-MAD, and partly relaxed in r²SCAN with the channel's inner planes held. The barriers use this stack's line-up, HSE06 edges for the channel, and dielectric-dependent PBE0 edges for the vibrating glass. The channel is two mirrored halves, whose backs are capped with hydrogen and face each other across a gap.", "check_against_measurements": {"summary": "Barriers for holes were compared with 18 photoemission values from three groups, mostly of simple oxides on GaN. A change of insulator within one group's values was 0.63 eV off, against 1.03 eV for predicting no change, but among the metal oxides alone it was hardly better than predicting no change. Barriers for electrons failed the same check (1.6 eV off, no better than no change), and oxynitrides, the interface's own dipole and the other properties are unchecked.", "properties": {"barrier for holes": {"bar": "missed, with an error in a change of 0.63 eV, where 0.5 was allowed and predicting no change gives 1.03", "least_change_taken_as_resolved": "0.65 eV"}}, "failed": {"barrier for electrons": "an error in a change of 1.63 eV, against a bar of 0.50 and 1.60 for predicting no change"}}, "known_limit": "Against 12 measured cases on GaN and SiC, ten of this method's conduction edges were within about 0.8 eV, as often high as low. MgO's was about 3 eV too low, and that of an oxide of Al and Ti 1.5 eV too high. So a change in the barrier for electrons between insulators was no better than predicting none.", "caveats": ["By our own rule, a cell is partly crystallised if its cations' strongest Bragg peak is over half a perfect crystal's. Glassy ones have 0.15 to 0.4 of it, and some lie between.", "The hybrid's gaps of these glasses can miss those of real films by about 2 eV either way. Silica's is 9.9 eV against a measured 8.9 (Afanas'ev and Stesmans, 2000), and MgO's barriers on GaN are 2.3 eV for holes and 0.1 for electrons, against a measured 1.2 and 2.8 (Supardan and colleagues, 2019)."], "against_photoemission": "This very pair wasn't compared. In the check's Al₂O₃ on 4H-SiC, the insulator's conduction edge over the channel's valence edge is 0.82 eV below one group's measured value, and the barrier for holes is 0.71 eV above one group's measured value. This design may miss by another amount.", "quench_ps": 13.8, "partly_crystallised": false, "strongest_bragg_peak_of_the_cations": 0.195, "barriers_ev": {"electrons": 1.322, "holes": 3.122}, "r2scan_gap_at_one_k_point_ev": 2.389, "largest_force_left_ev_angstrom": 0.054, "structure_from_learned_potential": {"lattice_angstrom": [[9.228, 5.328, 0.0], [-9.228, 5.328, 0.0], [0.0, 0.0, 45.032]], "sites_fractional": [["Si", 0.0033, 0.5012, 0.6085], ["Si", 0.1636, 0.8331, 0.6083], ["Si", 0.0046, 0.0013, 0.6107], ["Si", 0.1649, 0.3355, 0.6089], ["Si", 0.3353, 0.6778, 0.6109], ["Si", 0.3323, 0.1733, 0.6104], ["Si", 0.5, 0.507, 0.6099], ["Si", 0.6656, 0.8388, 0.6111], ["Si", 0.5051, 0.009, 0.6065], ["Si", 0.6685, 0.3374, 0.6059], ["Si", 0.8327, 0.6695, 0.6085], ["Si", 0.8354, 0.1706, 0.606], ["C", 0.1684, 0.6692, 0.5947], ["C", 0.3344, 0.0052, 0.596], ["C", 0.1668, 0.169, 0.5948], ["C", 0.3328, 0.507, 0.5962], ["C", 0.5015, 0.8394, 0.5951], ["C", 0.5005, 0.3383, 0.5955], ["C", 0.6663, 0.6724, 0.5955], ["C", 0.8355, 0.0016, 0.5964], ["C", 0.6692, 0.1714, 0.5923], ["C", 0.8359, 0.5032, 0.5946], ["C", 0.9996, 0.8354, 0.5945], ["C", 0.0006, 0.3351, 0.5937], ["Si", 0.1673, 0.6668, 0.5529], ["Si", 0.3332, 0.0011, 0.5531], ["Si", 0.1665, 0.1667, 0.5531], ["Si", 0.3332, 0.5018, 0.5536], ["Si", 0.5, 0.8337, 0.5529], ["Si", 0.4995, 0.3343, 0.553], ["Si", 0.6663, 0.668, 0.5533], ["Si", 0.8339, 0.9995, 0.5534], ["Si", 0.667, 0.1672, 0.5513], ["Si", 0.8341, 0.5008, 0.5526], ["Si", 0.9998, 0.8339, 0.5529], ["Si", 0.0004, 0.3336, 0.5522], ["C", 0.1667, 0.5, 0.5388], ["C", 0.3333, 0.8333, 0.5388], ["C", 0.1667, 1.0, 0.5388], ["C", 0.3333, 0.3333, 0.5388], ["C", 0.5, 0.6667, 0.5388], ["C", 0.5, 0.1667, 0.5388], ["C", 0.6667, 0.5, 0.5388], ["C", 0.8333, 0.8333, 0.5388], ["C", 0.6667, 1.0, 0.5388], ["C", 0.8333, 0.3333, 0.5388], ["C", 0.0, 0.6667, 0.5388], ["C", 0.0, 0.1667, 0.5388], ["Si", 0.1667, 0.5, 0.4967], ["Si", 0.3333, 0.8333, 0.4967], ["Si", 0.1667, 1.0, 0.4967], ["Si", 0.3333, 0.3333, 0.4967], ["Si", 0.5, 0.6667, 0.4967], ["Si", 0.5, 0.1667, 0.4967], ["Si", 0.6667, 0.5, 0.4967], ["Si", 0.8333, 0.8333, 0.4967], ["Si", 0.6667, 1.0, 0.4967], ["Si", 0.8333, 0.3333, 0.4967], ["Si", 0.0, 0.6667, 0.4967], ["Si", 0.0, 0.1667, 0.4967], ["C", 0.1667, 0.6667, 0.4827], ["C", 0.3333, 0.0, 0.4827], ["C", 0.1667, 0.1667, 0.4827], ["C", 0.3333, 0.5, 0.4827], ["C", 0.5, 0.8333, 0.4827], ["C", 0.5, 0.3333, 0.4827], ["C", 0.6667, 0.6667, 0.4827], ["C", 0.8333, 0.0, 0.4827], ["C", 0.6667, 0.1667, 0.4827], ["C", 0.8333, 0.5, 0.4827], ["C", 0.0, 0.8333, 0.4827], ["C", 0.0, 0.3333, 0.4827], ["Si", 0.1667, 0.6667, 0.4408], ["Si", 0.3333, 0.0, 0.4408], ["Si", 0.1667, 0.1667, 0.4408], ["Si", 0.3333, 0.5, 0.4408], ["Si", 0.5, 0.8333, 0.4408], ["Si", 0.5, 0.3333, 0.4408], ["Si", 0.6667, 0.6667, 0.4408], ["Si", 0.8333, 0.0, 0.4408], ["Si", 0.6667, 0.1667, 0.4408], ["Si", 0.8333, 0.5, 0.4408], ["Si", 0.0, 0.8333, 0.4408], ["Si", 0.0, 0.3333, 0.4408], ["C", 1.0, 0.5, 0.427], ["C", 0.1667, 0.8333, 0.427], ["C", 0.0, 0.0, 0.427], ["C", 0.1667, 0.3333, 0.427], ["C", 0.3333, 0.6667, 0.427], ["C", 0.3333, 0.1667, 0.427], ["C", 0.5, 0.5, 0.427], ["C", 0.6667, 0.8333, 0.427], ["C", 0.5, 1.0, 0.427], ["C", 0.6667, 0.3333, 0.427], ["C", 0.8333, 0.6667, 0.427], ["C", 0.8333, 0.1667, 0.427], ["Si", 1.0, 0.5, 0.3849], ["Si", 0.1667, 0.8333, 0.3849], ["Si", 0.0, 0.0, 0.3849], ["Si", 0.1667, 0.3333, 0.3849], ["Si", 0.3333, 0.6667, 0.3849], ["Si", 0.3333, 0.1667, 0.3849], ["Si", 0.5, 0.5, 0.3849], ["Si", 0.6667, 0.8333, 0.3849], ["Si", 0.5, 1.0, 0.3849], ["Si", 0.6667, 0.3333, 0.3849], ["Si", 0.8333, 0.6667, 0.3849], ["Si", 0.8333, 0.1667, 0.3849], ["C", 0.1667, 0.6667, 0.3709], ["C", 0.3333, 0.0, 0.3709], ["C", 0.1667, 0.1667, 0.3709], ["C", 0.3333, 0.5, 0.3709], ["C", 0.5, 0.8333, 0.3709], ["C", 0.5, 0.3333, 0.3709], ["C", 0.6667, 0.6667, 0.3709], ["C", 0.8333, 0.0, 0.3709], ["C", 0.6667, 0.1667, 0.3709], ["C", 0.8333, 0.5, 0.3709], ["C", 0.0, 0.8333, 0.3709], ["C", 0.0, 0.3333, 0.3709], ["H", 0.1667, 0.6667, 0.3471], ["H", 0.3333, 0.0, 0.3471], ["H", 0.1667, 0.1667, 0.3471], ["H", 0.3333, 0.5, 0.3471], ["H", 0.5, 0.8333, 0.3471], ["H", 0.5, 0.3333, 0.3471], ["H", 0.6667, 0.6667, 0.3471], ["H", 0.8333, 0.0, 0.3471], ["H", 0.6667, 0.1667, 0.3471], ["H", 0.8333, 0.5, 0.3471], ["H", 0.0, 0.8333, 0.3471], ["H", 0.0, 0.3333, 0.3471], ["Si", 0.9994, 0.5008, 0.9988], ["Si", 0.1656, 0.8326, 0.9994], ["Si", 0.9986, 0.0026, 0.0011], ["Si", 0.1639, 0.3351, 0.0002], ["Si", 0.3313, 0.6651, 0.9987], ["Si", 0.3357, 0.1665, 0.0004], ["Si", 0.4968, 0.4997, 0.999], ["Si", 0.6674, 0.8396, 0.999], ["Si", 0.5014, 0.0016, 0.0029], ["Si", 0.663, 0.3324, 0.0], ["Si", 0.8324, 0.669, 0.9992], ["Si", 0.8363, 0.1754, 0.0027], ["C", 0.1656, 0.6674, 0.0128], ["C", 0.3313, 0.9985, 0.0143], ["C", 0.1677, 0.1687, 0.0132], ["C", 0.3321, 0.5005, 0.0137], ["C", 0.4978, 0.8315, 0.0138], ["C", 0.498, 0.3351, 0.0141], ["C", 0.6645, 0.6691, 0.0124], ["C", 0.8338, 0.004, 0.0144], ["C", 0.667, 0.1693, 0.0158], ["C", 0.8328, 0.5009, 0.0128], ["C", 0.0008, 0.8358, 0.0135], ["C", 0.002, 0.3388, 0.0148], ["Si", 0.1665, 0.6668, 0.0555], ["Si", 0.3325, 0.9994, 0.0563], ["Si", 0.1672, 0.1673, 0.0558], ["Si", 0.3334, 0.5003, 0.0557], ["Si", 0.4994, 0.8322, 0.0558], ["Si", 0.4996, 0.3339, 0.0559], ["Si", 0.6659, 0.6669, 0.0552], ["Si", 0.8332, 0.0002, 0.0562], ["Si", 0.6669, 0.1675, 0.0568], ["Si", 0.8333, 0.5, 0.0553], ["Si", 0.0003, 0.8336, 0.0558], ["Si", 0.0005, 0.3348, 0.0564], ["C", 0.1667, 0.5, 0.0698], ["C", 0.3333, 0.8333, 0.0698], ["C", 0.1667, 1.0, 0.0698], ["C", 0.3333, 0.3333, 0.0698], ["C", 0.5, 0.6667, 0.0698], ["C", 0.5, 0.1667, 0.0698], ["C", 0.6667, 0.5, 0.0698], ["C", 0.8333, 0.8333, 0.0698], ["C", 0.6667, 1.0, 0.0698], ["C", 0.8333, 0.3333, 0.0698], ["C", 0.0, 0.6667, 0.0698], ["C", 0.0, 0.1667, 0.0698], ["Si", 0.1667, 0.5, 0.1118], ["Si", 0.3333, 0.8333, 0.1118], ["Si", 0.1667, 1.0, 0.1118], ["Si", 0.3333, 0.3333, 0.1118], ["Si", 0.5, 0.6667, 0.1118], ["Si", 0.5, 0.1667, 0.1118], ["Si", 0.6667, 0.5, 0.1118], ["Si", 0.8333, 0.8333, 0.1118], ["Si", 0.6667, 1.0, 0.1118], ["Si", 0.8333, 0.3333, 0.1118], ["Si", 0.0, 0.6667, 0.1118], ["Si", 0.0, 0.1667, 0.1118], ["C", 0.1667, 0.6667, 0.1258], ["C", 0.3333, 0.0, 0.1258], ["C", 0.1667, 0.1667, 0.1258], ["C", 0.3333, 0.5, 0.1258], ["C", 0.5, 0.8333, 0.1258], ["C", 0.5, 0.3333, 0.1258], ["C", 0.6667, 0.6667, 0.1258], ["C", 0.8333, 0.0, 0.1258], ["C", 0.6667, 0.1667, 0.1258], ["C", 0.8333, 0.5, 0.1258], ["C", 0.0, 0.8333, 0.1258], ["C", 0.0, 0.3333, 0.1258], ["Si", 0.1667, 0.6667, 0.1678], ["Si", 0.3333, 0.0, 0.1678], ["Si", 0.1667, 0.1667, 0.1678], ["Si", 0.3333, 0.5, 0.1678], ["Si", 0.5, 0.8333, 0.1678], ["Si", 0.5, 0.3333, 0.1678], ["Si", 0.6667, 0.6667, 0.1678], ["Si", 0.8333, 0.0, 0.1678], ["Si", 0.6667, 0.1667, 0.1678], ["Si", 0.8333, 0.5, 0.1678], ["Si", 0.0, 0.8333, 0.1678], ["Si", 0.0, 0.3333, 0.1678], ["C", 1.0, 0.5, 0.1816], ["C", 0.1667, 0.8333, 0.1816], ["C", 0.0, 0.0, 0.1816], ["C", 0.1667, 0.3333, 0.1816], ["C", 0.3333, 0.6667, 0.1816], ["C", 0.3333, 0.1667, 0.1816], ["C", 0.5, 0.5, 0.1816], ["C", 0.6667, 0.8333, 0.1816], ["C", 0.5, 1.0, 0.1816], ["C", 0.6667, 0.3333, 0.1816], ["C", 0.8333, 0.6667, 0.1816], ["C", 0.8333, 0.1667, 0.1816], ["Si", 1.0, 0.5, 0.2237], ["Si", 0.1667, 0.8333, 0.2237], ["Si", 0.0, 0.0, 0.2237], ["Si", 0.1667, 0.3333, 0.2237], ["Si", 0.3333, 0.6667, 0.2237], ["Si", 0.3333, 0.1667, 0.2237], ["Si", 0.5, 0.5, 0.2237], ["Si", 0.6667, 0.8333, 0.2237], ["Si", 0.5, 1.0, 0.2237], ["Si", 0.6667, 0.3333, 0.2237], ["Si", 0.8333, 0.6667, 0.2237], ["Si", 0.8333, 0.1667, 0.2237], ["C", 0.1667, 0.6667, 0.2377], ["C", 0.3333, 0.0, 0.2377], ["C", 0.1667, 0.1667, 0.2377], ["C", 0.3333, 0.5, 0.2377], ["C", 0.5, 0.8333, 0.2377], ["C", 0.5, 0.3333, 0.2377], ["C", 0.6667, 0.6667, 0.2377], ["C", 0.8333, 0.0, 0.2377], ["C", 0.6667, 0.1667, 0.2377], ["C", 0.8333, 0.5, 0.2377], ["C", 0.0, 0.8333, 0.2377], ["C", 0.0, 0.3333, 0.2377], ["H", 0.1667, 0.6667, 0.2614], ["H", 0.3333, 0.0, 0.2614], ["H", 0.1667, 0.1667, 0.2614], ["H", 0.3333, 0.5, 0.2614], ["H", 0.5, 0.8333, 0.2614], ["H", 0.5, 0.3333, 0.2614], ["H", 0.6667, 0.6667, 0.2614], ["H", 0.8333, 0.0, 0.2614], ["H", 0.6667, 0.1667, 0.2614], ["H", 0.8333, 0.5, 0.2614], ["H", 0.0, 0.8333, 0.2614], ["H", 0.0, 0.3333, 0.2614], ["O", 0.071, 0.4089, 0.7139], ["Al", 0.309, 0.7448, 0.8156], ["O", 0.2444, 0.9429, 0.8608], ["O", 0.372, 0.0194, 0.9184], ["O", 0.8736, 0.881, 0.9176], ["Al", 0.9043, 0.5214, 0.8851], ["O", 0.9622, 0.0096, 0.841], ["Al", 0.523, 0.1582, 0.9412], ["O", 0.1158, 0.1443, 0.6979], ["O", 0.3435, 0.1466, 0.964], ["Al", 0.8262, 0.6189, 0.6799], ["O", 0.3632, 0.7631, 0.8533], ["O", 0.0117, 0.4994, 0.9617], ["O", 0.4899, 0.2142, 0.7118], ["Al", 0.4726, 0.6434, 0.8422], ["Al", 0.1743, 0.3151, 0.7204], ["Al", 0.1366, 0.6572, 0.9361], ["O", 0.8386, 0.1897, 0.9661], ["O", 0.3069, 0.0546, 0.8031], ["Al", 0.8233, 0.8229, 0.8412], ["O", 0.379, 0.282, 0.8578], ["O", 0.5916, 0.8717, 0.7467], ["P", 0.7239, 0.3544, 0.7731], ["Al", 0.6602, 0.9956, 0.8511], ["O", 0.7957, 0.7716, 0.7453], ["O", 0.1545, 0.3263, 0.6447], ["Al", 0.6695, 0.3514, 0.7065], ["Al", 0.3434, 0.5324, 0.7714], ["Al", 0.2881, 0.35, 0.879], ["O", 0.8269, 0.6625, 0.6439], ["Al", 0.0182, 0.4782, 0.6813], ["O", 0.1535, 0.3412, 0.9637], ["P", 0.9884, 0.0272, 0.9298], ["O", 0.2317, 0.366, 0.7566], ["Al", 0.0707, 0.9649, 0.6813], ["O", 0.3495, 0.7167, 0.6479], ["O", 0.9864, 0.2489, 0.825], ["O", 0.6716, 0.3135, 0.6432], ["O", 0.8593, 0.4797, 0.6913], ["O", 0.4938, 0.5104, 0.6455], ["O", 0.0366, 0.6649, 0.7482], ["O", 0.8888, 0.0699, 0.7749], ["O", 0.295, 0.6546, 0.7533], ["O", 0.8138, 0.1772, 0.6432], ["O", 0.5504, 0.0425, 0.8719], ["O", 0.2736, 0.754, 0.9066], ["Al", 0.2518, 0.8109, 0.6736], ["Al", 0.3709, 0.9226, 0.8862], ["Al", 0.3344, 0.1121, 0.8402], ["O", 0.0495, 0.9091, 0.7645], ["P", 0.9738, 0.1541, 0.8514], ["O", 0.6818, 0.0787, 0.8159], ["Al", 0.2325, 0.998, 0.9403], ["O", 0.3261, 0.1862, 0.6464], ["Al", 0.8855, 0.9108, 0.7737], ["O", 0.072, 0.6031, 0.8635], ["O", 0.1676, 0.8286, 0.9612], ["O", 0.8528, 0.3394, 0.7837], ["O", 0.1043, 0.2356, 0.8716], ["O", 0.2236, 0.952, 0.6925], ["O", 0.9772, 0.6552, 0.915], ["O", 0.9427, 0.7902, 0.6979], ["Al", 0.5087, 0.8044, 0.6724], ["Al", 0.2031, 0.9075, 0.7793], ["O", 0.1536, 0.6528, 0.6944], ["O", 0.0037, 0.0073, 0.9642], ["Al", 0.6529, 0.5958, 0.7938], ["O", 0.5672, 0.5414, 0.8304], ["O", 0.0174, 0.9984, 0.6467], ["O", 0.5196, 0.0153, 0.9668], ["O", 0.0131, 0.4901, 0.6437], ["Al", 0.84, 0.7004, 0.9262], ["O", 0.6468, 0.8159, 0.8493], ["Al", 0.5367, 0.4342, 0.9268], ["O", 0.6763, 0.5844, 0.9106], ["Al", 0.5189, 0.0868, 0.8033], ["O", 0.533, 0.592, 0.7653], ["O", 0.4738, 0.4883, 0.9622], ["O", 0.3343, 0.5268, 0.8677], ["Al", 0.6822, 0.2455, 0.8932], ["O", 0.4318, 0.8935, 0.7945], ["O", 0.4288, 0.8945, 0.6933], ["Al", 0.132, 0.5916, 0.7316], ["O", 0.6393, 0.3155, 0.9647], ["O", 0.5546, 0.2888, 0.9122], ["O", 0.3272, 0.9364, 0.7477], ["O", 0.3599, 0.6098, 0.8084], ["O", 0.5254, 0.2057, 0.8318], ["O", 0.8374, 0.6802, 0.9641], ["Al", 0.9605, 0.7656, 0.7366], ["O", 0.3569, 0.3974, 0.9151], ["Al", 0.2347, 0.2548, 0.6672], ["Al", 0.5005, 0.5208, 0.6835], ["O", 0.6769, 0.8742, 0.9634], ["O", 0.7908, 0.777, 0.8026], ["O", 0.5388, 0.6916, 0.699], ["O", 0.1541, 0.7651, 0.8099], ["O", 0.5897, 0.2029, 0.7729], ["O", 0.3159, 0.6451, 0.962], ["O", 0.9576, 0.1485, 0.9238], ["O", 0.7445, 0.4194, 0.7427], ["Al", 0.9774, 0.332, 0.9354], ["O", 0.8735, 0.3614, 0.9056], ["O", 0.7305, 0.4053, 0.8664], ["O", 0.8314, 0.1093, 0.8682], ["O", 0.6501, 0.8463, 0.6471], ["O", 0.6499, 0.5116, 0.6962], ["O", 0.6981, 0.1987, 0.6888], ["Al", 0.2993, 0.4824, 0.9428], ["O", 0.3269, 0.3931, 0.695], ["O", 0.7013, 0.4574, 0.7951], ["O", 0.5404, 0.0432, 0.6442], ["O", 0.1566, 0.8236, 0.6438], ["O", 0.6551, 0.1189, 0.9218], ["O", 0.1564, 0.4909, 0.9172], ["Al", 0.3872, 0.0314, 0.712], ["Al", 0.852, 0.1794, 0.7962], ["Al", 0.0891, 0.769, 0.8471], ["O", 0.9157, 0.7378, 0.8546], ["Al", 0.6179, 0.7334, 0.7357], ["O", 0.1353, 0.055, 0.9182], ["Al", 0.2316, 0.6112, 0.8807], ["Al", 0.6843, 0.0309, 0.9499], ["P", 0.6809, 0.1818, 0.656], ["Al", 0.5795, 0.383, 0.8445], ["Al", 0.4271, 0.8473, 0.7555]]}, "structure_after_r2scan": {"lattice_angstrom": [[9.228, 5.328, 0.0], [-9.228, 5.328, 0.0], [0.0, 0.0, 45.032]], "sites_fractional": [["Si", 0.0033, 0.4982, 0.6081], ["Si", 0.1644, 0.83, 0.6085], ["Si", 0.0054, 0.9979, 0.6104], ["Si", 0.1642, 0.3314, 0.6087], ["Si", 0.3355, 0.6732, 0.6103], ["Si", 0.3328, 0.1693, 0.6096], ["Si", 0.5005, 0.5026, 0.6096], ["Si", 0.6657, 0.8347, 0.6108], ["Si", 0.5041, 0.0047, 0.6062], ["Si", 0.6684, 0.3335, 0.6059], ["Si", 0.8322, 0.6647, 0.6088], ["Si", 0.8354, 0.1674, 0.6057], ["C", 0.1687, 0.6667, 0.5946], ["C", 0.3339, 0.0014, 0.5957], ["C", 0.1669, 0.1661, 0.5945], ["C", 0.3328, 0.5029, 0.5962], ["C", 0.5016, 0.8361, 0.5949], ["C", 0.5012, 0.3351, 0.5952], ["C", 0.6668, 0.6689, 0.5954], ["C", 0.836, 0.9988, 0.5964], ["C", 0.6688, 0.1679, 0.5921], ["C", 0.8355, 0.4998, 0.5945], ["C", 0.9994, 0.8314, 0.5948], ["C", 0.0006, 0.3323, 0.5935], ["Si", 0.1673, 0.6665, 0.5529], ["Si", 0.333, 0.0002, 0.553], ["Si", 0.1664, 0.1662, 0.553], ["Si", 0.3331, 0.5009, 0.5535], ["Si", 0.5, 0.8332, 0.5528], ["Si", 0.4998, 0.3338, 0.5529], ["Si", 0.6665, 0.6674, 0.5533], ["Si", 0.8341, 0.999, 0.5534], ["Si", 0.6669, 0.1668, 0.5513], ["Si", 0.8339, 0.5002, 0.5526], ["Si", 0.9997, 0.8331, 0.553], ["Si", 0.0004, 0.3331, 0.5522], ["C", 0.1667, 0.5, 0.5388], ["C", 0.3333, 0.8333, 0.5388], ["C", 0.1667, 1.0, 0.5388], ["C", 0.3333, 0.3333, 0.5388], ["C", 0.5, 0.6667, 0.5388], ["C", 0.5, 0.1667, 0.5388], ["C", 0.6667, 0.5, 0.5388], ["C", 0.8333, 0.8333, 0.5388], ["C", 0.6667, 1.0, 0.5388], ["C", 0.8333, 0.3333, 0.5388], ["C", 0.0, 0.6667, 0.5388], ["C", 0.0, 0.1667, 0.5388], ["Si", 0.1667, 0.5, 0.4967], ["Si", 0.3333, 0.8333, 0.4967], ["Si", 0.1667, 1.0, 0.4967], ["Si", 0.3333, 0.3333, 0.4967], ["Si", 0.5, 0.6667, 0.4967], ["Si", 0.5, 0.1667, 0.4967], ["Si", 0.6667, 0.5, 0.4967], ["Si", 0.8333, 0.8333, 0.4967], ["Si", 0.6667, 1.0, 0.4967], ["Si", 0.8333, 0.3333, 0.4967], ["Si", 0.0, 0.6667, 0.4967], ["Si", 0.0, 0.1667, 0.4967], ["C", 0.1667, 0.6667, 0.4827], ["C", 0.3333, 0.0, 0.4827], ["C", 0.1667, 0.1667, 0.4827], ["C", 0.3333, 0.5, 0.4827], ["C", 0.5, 0.8333, 0.4827], ["C", 0.5, 0.3333, 0.4827], ["C", 0.6667, 0.6667, 0.4827], ["C", 0.8333, 0.0, 0.4827], ["C", 0.6667, 0.1667, 0.4827], ["C", 0.8333, 0.5, 0.4827], ["C", 0.0, 0.8333, 0.4827], ["C", 0.0, 0.3333, 0.4827], ["Si", 0.1667, 0.6667, 0.4408], ["Si", 0.3333, 0.0, 0.4408], ["Si", 0.1667, 0.1667, 0.4408], ["Si", 0.3333, 0.5, 0.4408], ["Si", 0.5, 0.8333, 0.4408], ["Si", 0.5, 0.3333, 0.4408], ["Si", 0.6667, 0.6667, 0.4408], ["Si", 0.8333, 0.0, 0.4408], ["Si", 0.6667, 0.1667, 0.4408], ["Si", 0.8333, 0.5, 0.4408], ["Si", 0.0, 0.8333, 0.4408], ["Si", 0.0, 0.3333, 0.4408], ["C", 1.0, 0.5, 0.427], ["C", 0.1667, 0.8333, 0.427], ["C", 0.0, 0.0, 0.427], ["C", 0.1667, 0.3333, 0.427], ["C", 0.3333, 0.6667, 0.427], ["C", 0.3333, 0.1667, 0.427], ["C", 0.5, 0.5, 0.427], ["C", 0.6667, 0.8333, 0.427], ["C", 0.5, 1.0, 0.427], ["C", 0.6667, 0.3333, 0.427], ["C", 0.8333, 0.6667, 0.427], ["C", 0.8333, 0.1667, 0.427], ["Si", 1.0, 0.5, 0.3849], ["Si", 0.1667, 0.8333, 0.3849], ["Si", 0.0, 0.0, 0.3849], ["Si", 0.1667, 0.3333, 0.3849], ["Si", 0.3333, 0.6667, 0.3849], ["Si", 0.3333, 0.1667, 0.3849], ["Si", 0.5, 0.5, 0.3849], ["Si", 0.6667, 0.8333, 0.3849], ["Si", 0.5, 1.0, 0.3849], ["Si", 0.6667, 0.3333, 0.3849], ["Si", 0.8333, 0.6667, 0.3849], ["Si", 0.8333, 0.1667, 0.3849], ["C", 0.1667, 0.6667, 0.3709], ["C", 0.3333, 0.0, 0.3709], ["C", 0.1667, 0.1667, 0.3709], ["C", 0.3333, 0.5, 0.3709], ["C", 0.5, 0.8333, 0.3709], ["C", 0.5, 0.3333, 0.3709], ["C", 0.6667, 0.6667, 0.3709], ["C", 0.8333, 0.0, 0.3709], ["C", 0.6667, 0.1667, 0.3709], ["C", 0.8333, 0.5, 0.3709], ["C", 0.0, 0.8333, 0.3709], ["C", 0.0, 0.3333, 0.3709], ["H", 0.1667, 0.6667, 0.3471], ["H", 0.3333, 0.0, 0.3471], ["H", 0.1667, 0.1667, 0.3471], ["H", 0.3333, 0.5, 0.3471], ["H", 0.5, 0.8333, 0.3471], ["H", 0.5, 0.3333, 0.3471], ["H", 0.6667, 0.6667, 0.3471], ["H", 0.8333, 0.0, 0.3471], ["H", 0.6667, 0.1667, 0.3471], ["H", 0.8333, 0.5, 0.3471], ["H", 0.0, 0.8333, 0.3471], ["H", 0.0, 0.3333, 0.3471], ["Si", 0.9989, 0.4986, 0.999], ["Si", 0.1648, 0.8295, 0.9998], ["Si", 0.9978, 0.9994, 0.0013], ["Si", 0.1623, 0.3311, 0.0006], ["Si", 0.3296, 0.6614, 0.9985], ["Si", 0.3345, 0.1635, 0.0004], ["Si", 0.4962, 0.4981, 0.9993], ["Si", 0.6673, 0.8386, 0.9985], ["Si", 0.5011, 0.9992, 0.0023], ["Si", 0.6612, 0.33, 0.9996], ["Si", 0.8318, 0.6665, 0.9995], ["Si", 0.835, 0.1735, 0.0024], ["C", 0.1651, 0.6649, 0.0131], ["C", 0.3314, 0.9963, 0.0142], ["C", 0.1669, 0.1656, 0.0133], ["C", 0.331, 0.4979, 0.0137], ["C", 0.4968, 0.8291, 0.0133], ["C", 0.4971, 0.333, 0.014], ["C", 0.6642, 0.6678, 0.0123], ["C", 0.8337, 0.0026, 0.0142], ["C", 0.6659, 0.1672, 0.0155], ["C", 0.8315, 0.4981, 0.0127], ["C", 0.0, 0.8332, 0.0137], ["C", 0.0007, 0.3361, 0.0149], ["Si", 0.1664, 0.6663, 0.0555], ["Si", 0.3326, 0.9989, 0.0561], ["Si", 0.1671, 0.1668, 0.0558], ["Si", 0.3331, 0.4998, 0.0557], ["Si", 0.4991, 0.8316, 0.0556], ["Si", 0.4994, 0.3334, 0.0558], ["Si", 0.6658, 0.6669, 0.0551], ["Si", 0.8331, 0.0, 0.0561], ["Si", 0.6667, 0.1672, 0.0566], ["Si", 0.833, 0.4992, 0.0552], ["Si", 0.0002, 0.8332, 0.0558], ["Si", 0.0001, 0.3343, 0.0564], ["C", 0.1667, 0.5, 0.0698], ["C", 0.3333, 0.8333, 0.0698], ["C", 0.1667, 1.0, 0.0698], ["C", 0.3333, 0.3333, 0.0698], ["C", 0.5, 0.6667, 0.0698], ["C", 0.5, 0.1667, 0.0698], ["C", 0.6667, 0.5, 0.0698], ["C", 0.8333, 0.8333, 0.0698], ["C", 0.6667, 1.0, 0.0698], ["C", 0.8333, 0.3333, 0.0698], ["C", 0.0, 0.6667, 0.0698], ["C", 0.0, 0.1667, 0.0698], ["Si", 0.1667, 0.5, 0.1118], ["Si", 0.3333, 0.8333, 0.1118], ["Si", 0.1667, 1.0, 0.1118], ["Si", 0.3333, 0.3333, 0.1118], ["Si", 0.5, 0.6667, 0.1118], ["Si", 0.5, 0.1667, 0.1118], ["Si", 0.6667, 0.5, 0.1118], ["Si", 0.8333, 0.8333, 0.1118], ["Si", 0.6667, 1.0, 0.1118], ["Si", 0.8333, 0.3333, 0.1118], ["Si", 0.0, 0.6667, 0.1118], ["Si", 0.0, 0.1667, 0.1118], ["C", 0.1667, 0.6667, 0.1258], ["C", 0.3333, 0.0, 0.1258], ["C", 0.1667, 0.1667, 0.1258], ["C", 0.3333, 0.5, 0.1258], ["C", 0.5, 0.8333, 0.1258], ["C", 0.5, 0.3333, 0.1258], ["C", 0.6667, 0.6667, 0.1258], ["C", 0.8333, 0.0, 0.1258], ["C", 0.6667, 0.1667, 0.1258], ["C", 0.8333, 0.5, 0.1258], ["C", 0.0, 0.8333, 0.1258], ["C", 0.0, 0.3333, 0.1258], ["Si", 0.1667, 0.6667, 0.1678], ["Si", 0.3333, 0.0, 0.1678], ["Si", 0.1667, 0.1667, 0.1678], ["Si", 0.3333, 0.5, 0.1678], ["Si", 0.5, 0.8333, 0.1678], ["Si", 0.5, 0.3333, 0.1678], ["Si", 0.6667, 0.6667, 0.1678], ["Si", 0.8333, 0.0, 0.1678], ["Si", 0.6667, 0.1667, 0.1678], ["Si", 0.8333, 0.5, 0.1678], ["Si", 0.0, 0.8333, 0.1678], ["Si", 0.0, 0.3333, 0.1678], ["C", 1.0, 0.5, 0.1816], ["C", 0.1667, 0.8333, 0.1816], ["C", 0.0, 0.0, 0.1816], ["C", 0.1667, 0.3333, 0.1816], ["C", 0.3333, 0.6667, 0.1816], ["C", 0.3333, 0.1667, 0.1816], ["C", 0.5, 0.5, 0.1816], ["C", 0.6667, 0.8333, 0.1816], ["C", 0.5, 1.0, 0.1816], ["C", 0.6667, 0.3333, 0.1816], ["C", 0.8333, 0.6667, 0.1816], ["C", 0.8333, 0.1667, 0.1816], ["Si", 1.0, 0.5, 0.2237], ["Si", 0.1667, 0.8333, 0.2237], ["Si", 0.0, 0.0, 0.2237], ["Si", 0.1667, 0.3333, 0.2237], ["Si", 0.3333, 0.6667, 0.2237], ["Si", 0.3333, 0.1667, 0.2237], ["Si", 0.5, 0.5, 0.2237], ["Si", 0.6667, 0.8333, 0.2237], ["Si", 0.5, 1.0, 0.2237], ["Si", 0.6667, 0.3333, 0.2237], ["Si", 0.8333, 0.6667, 0.2237], ["Si", 0.8333, 0.1667, 0.2237], ["C", 0.1667, 0.6667, 0.2377], ["C", 0.3333, 0.0, 0.2377], ["C", 0.1667, 0.1667, 0.2377], ["C", 0.3333, 0.5, 0.2377], ["C", 0.5, 0.8333, 0.2377], ["C", 0.5, 0.3333, 0.2377], ["C", 0.6667, 0.6667, 0.2377], ["C", 0.8333, 0.0, 0.2377], ["C", 0.6667, 0.1667, 0.2377], ["C", 0.8333, 0.5, 0.2377], ["C", 0.0, 0.8333, 0.2377], ["C", 0.0, 0.3333, 0.2377], ["H", 0.1667, 0.6667, 0.2614], ["H", 0.3333, 0.0, 0.2614], ["H", 0.1667, 0.1667, 0.2614], ["H", 0.3333, 0.5, 0.2614], ["H", 0.5, 0.8333, 0.2614], ["H", 0.5, 0.3333, 0.2614], ["H", 0.6667, 0.6667, 0.2614], ["H", 0.8333, 0.0, 0.2614], ["H", 0.6667, 0.1667, 0.2614], ["H", 0.8333, 0.5, 0.2614], ["H", 0.0, 0.8333, 0.2614], ["H", 0.0, 0.3333, 0.2614], ["O", 0.0725, 0.3894, 0.7123], ["Al", 0.3021, 0.7023, 0.8137], ["O", 0.2373, 0.9105, 0.8613], ["O", 0.3638, 0.0061, 0.9188], ["O", 0.8731, 0.8709, 0.9179], ["Al", 0.9049, 0.5295, 0.8835], ["O", 0.9561, 0.9622, 0.8424], ["Al", 0.515, 0.1487, 0.9412], ["O", 0.1118, 0.1218, 0.6971], ["O", 0.3407, 0.1407, 0.9638], ["Al", 0.8251, 0.5993, 0.6796], ["O", 0.3514, 0.7075, 0.8507], ["O", 0.013, 0.4958, 0.962], ["O", 0.4898, 0.1948, 0.7136], ["Al", 0.4564, 0.6022, 0.8417], ["Al", 0.1709, 0.2901, 0.7191], ["Al", 0.1389, 0.648, 0.9364], ["O", 0.836, 0.1908, 0.9658], ["O", 0.3085, 0.0189, 0.8042], ["Al", 0.8133, 0.7758, 0.8422], ["O", 0.3727, 0.2469, 0.8589], ["O", 0.595, 0.8455, 0.7463], ["P", 0.7208, 0.3145, 0.7742], ["Al", 0.6506, 0.9486, 0.8528], ["O", 0.7988, 0.7444, 0.7451], ["O", 0.1499, 0.3164, 0.6445], ["Al", 0.6694, 0.3304, 0.7075], ["Al", 0.3441, 0.5005, 0.7696], ["Al", 0.28, 0.3117, 0.8809], ["O", 0.8249, 0.6521, 0.6442], ["Al", 0.0195, 0.4625, 0.6804], ["O", 0.1496, 0.3323, 0.9641], ["P", 0.9842, 0.018, 0.9303], ["O", 0.2283, 0.3355, 0.7551], ["Al", 0.0743, 0.9444, 0.6801], ["O", 0.3498, 0.7085, 0.6474], ["O", 0.9793, 0.2026, 0.8268], ["O", 0.671, 0.3068, 0.6432], ["O", 0.8606, 0.4627, 0.6915], ["O", 0.4966, 0.5048, 0.6452], ["O", 0.0436, 0.6444, 0.7476], ["O", 0.8819, 0.03, 0.777], ["O", 0.2993, 0.6276, 0.7517], ["O", 0.8126, 0.1718, 0.6428], ["O", 0.5264, 0.9725, 0.8717], ["O", 0.2723, 0.7299, 0.9062], ["Al", 0.2554, 0.796, 0.6731], ["Al", 0.3621, 0.9003, 0.8888], ["Al", 0.3321, 0.0797, 0.841], ["O", 0.0518, 0.8821, 0.7651], ["P", 0.9658, 0.1065, 0.853], ["O", 0.6757, 0.0381, 0.8179], ["Al", 0.2266, 0.9899, 0.941], ["O", 0.3269, 0.1787, 0.6456], ["Al", 0.8847, 0.8747, 0.7751], ["O", 0.0706, 0.5768, 0.8639], ["O", 0.1672, 0.8231, 0.9617], ["O", 0.8479, 0.2997, 0.786], ["O", 0.0972, 0.1904, 0.8729], ["O", 0.2266, 0.9348, 0.6934], ["O", 0.9849, 0.6565, 0.9151], ["O", 0.9462, 0.7707, 0.6974], ["Al", 0.5091, 0.7853, 0.6725], ["Al", 0.2047, 0.8761, 0.7791], ["O", 0.1575, 0.636, 0.6936], ["O", 0.0037, 0.9986, 0.9644], ["Al", 0.6478, 0.5576, 0.7936], ["O", 0.5575, 0.5021, 0.8298], ["O", 0.0246, 0.995, 0.6464], ["O", 0.5215, 0.013, 0.9661], ["O", 0.0131, 0.4868, 0.6432], ["Al", 0.8439, 0.693, 0.9269], ["O", 0.6391, 0.7699, 0.8494], ["Al", 0.5371, 0.4278, 0.9285], ["O", 0.6814, 0.5722, 0.9115], ["Al", 0.5155, 0.0486, 0.8054], ["O", 0.535, 0.5617, 0.7642], ["O", 0.4733, 0.487, 0.9625], ["O", 0.3206, 0.4828, 0.8677], ["Al", 0.6963, 0.2664, 0.8976], ["O", 0.4282, 0.8567, 0.7944], ["O", 0.4325, 0.8782, 0.693], ["Al", 0.1369, 0.5701, 0.7304], ["O", 0.6337, 0.3116, 0.9642], ["O", 0.5476, 0.2806, 0.9127], ["O", 0.3306, 0.9099, 0.7478], ["O", 0.3531, 0.5678, 0.8064], ["O", 0.5243, 0.1721, 0.8338], ["O", 0.8377, 0.6745, 0.9645], ["Al", 0.9664, 0.7447, 0.736], ["O", 0.3547, 0.3793, 0.9165], ["Al", 0.2225, 0.2326, 0.6659], ["Al", 0.4978, 0.4975, 0.683], ["O", 0.6786, 0.8755, 0.9629], ["O", 0.7917, 0.7349, 0.8033], ["O", 0.5396, 0.6701, 0.6985], ["O", 0.1509, 0.7311, 0.8092], ["O", 0.5864, 0.1629, 0.7744], ["O", 0.3098, 0.6356, 0.9618], ["O", 0.9476, 0.1356, 0.9248], ["O", 0.7494, 0.3786, 0.7435], ["Al", 0.9804, 0.3295, 0.9366], ["O", 0.8798, 0.3702, 0.9078], ["O", 0.7277, 0.391, 0.8672], ["O", 0.8235, 0.0595, 0.8697], ["O", 0.6496, 0.839, 0.6468], ["O", 0.6482, 0.4892, 0.6963], ["O", 0.6946, 0.184, 0.6884], ["Al", 0.2967, 0.4701, 0.943], ["O", 0.3225, 0.3708, 0.6936], ["O", 0.6952, 0.4193, 0.7947], ["O", 0.5383, 0.0369, 0.6437], ["O", 0.1596, 0.8202, 0.6443], ["O", 0.6509, 0.1156, 0.9201], ["O", 0.1553, 0.4717, 0.9175], ["Al", 0.3899, 0.0117, 0.713], ["Al", 0.8446, 0.1385, 0.7984], ["Al", 0.0916, 0.739, 0.8463], ["O", 0.9104, 0.6913, 0.8564], ["Al", 0.6215, 0.7076, 0.7353], ["O", 0.133, 0.0503, 0.9186], ["Al", 0.229, 0.5816, 0.8803], ["Al", 0.6874, 0.0314, 0.9484], ["P", 0.6784, 0.1733, 0.6556], ["Al", 0.57, 0.3488, 0.8452], ["Al", 0.4308, 0.8206, 0.7553]]}, "definitions": "The barrier for holes is the channel's valence edge less the insulator's, and that for electrons is the insulator's conduction edge less the channel's. By our own rule, the glass's valence edge passes over one filled level for every 20 anions, which in oxides usually puts it 0.2 to 0.7 eV under the highest, and with nitrogen can put it further. Its conduction edge passes over up to as many empty levels that are spread over fewer than ten atoms.", "run_times": ["r²SCAN and HSE06 on the channel's crystal (8 atoms): 8 s on 16 vCPUs (Intel Xeon).", "melt, quench and vibrations of the glass with PET-MAD, 6 runs (125 atoms): 2,635 to 2,903 s each on 4 vCPUs (AMD EPYC).", "r²SCAN relaxation of the glass in the DFT code, 6 runs (125 atoms): 137 to 441 s each on 16 vCPUs (AMD EPYC, Intel Xeon).", "levels of the glass in the DFT code, once with HSE06 and twice with dielectric-dependent PBE0, 6 runs (125 atoms): 183 to 365 s each on 16 vCPUs (AMD EPYC, Intel Xeon).", "melt and quench of the insulator on the channel with PET-MAD, 10 runs (294 atoms): 585 to 1,849 s each on 16 vCPUs (AMD EPYC, Intel Xeon).", "r²SCAN relaxation of the stack in the DFT code, 10 runs (390 atoms): 152 to 648 s each on 16 vCPUs (Intel Xeon)."]}